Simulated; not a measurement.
{"title": "Infrared bands before and after a step. SiH₃(g) + H* → SiH₄(g), at a surface Si atom on H-covered 4H-SiC(0001)", "sort": "abstraction by a radical", "process": "epitaxy on 4H-SiC from the vapour, or its doping, pretreatment or contamination", "equation": "SiH₃(g) + H* → SiH₄(g)", "surface": "H-covered 4H-SiC(0001): the face that ends in Si. Each dangling bond bears H. The site is a surface Si atom. In the equation, * marks a group on the surface.", "molecules": ["the silyl radical"], "series": [{"series": "abstraction by a radical, as the reaction changes (crystal: 4H-SiC; face: (0001); cover of the other sites: H; at a surface Si atom)", "what_changes": "the reaction", "here": "SiH₃(g) + H* → SiH₄(g)"}, {"series": "abstraction by a radical, as the face changes (reaction: SiH₃(g) + H* → SiH₄(g); crystal: 4H-SiC; cover of the other sites: H)", "what_changes": "the face", "here": "(0001), at a surface Si atom"}], "method": {"structures": "The slab has 8 atomic layers, and was built at the bulk's r²SCAN+rVV10 lattice constants. Its lowest two layers are held, as is the underside's ending of H. The top's reconstruction and cover were chosen, and weren't tested against others. A learned potential (or in a few steps a rule) proposed the step's product, and r²SCAN+rVV10 in our DFT code relaxed it and the surface before the step. Lower forms may exist. The periodic cell is 10.65 by 10.65 Å at 120°, with about 10 Å of vacuum along z. For this record each method relaxed all but the 36 held atoms again, in that same cell, by our quasi-Newton optimiser on VASP's forces, to 0.015 eV/Å unless a doubt says otherwise.", "dft": "Plane-wave PAW DFT in VASP 6.6.1, with a cutoff of 520 eV, a 2×2 mesh of k-points shifted from Γ by 0.5 and 0.5 of a step, Gaussian smearing of 0.02 eV, a dipole correction, and no spin unless a note says so. A value is r²SCAN+rVV10's unless it names another method.", "vibrations": "Each method's force constants are from central differences of its forces, at ±0.03 Å, or ±0.015 Å for an H on C, N, O, F or another H. Only the atoms whose positions are listed move: the added and the reacting groups, some other groups whose bond to H the step stretches, shortens or turns, and some of the atoms that hold them. The others are held in place, and atoms that a translation of the slab relates share their constants.", "bands": "A band gathers nearby modes with one assignment, and gives their summed intensity and their mean wavenumber, weighted by the intensities of r²SCAN+rVV10's modes. Another method's modes, and those with every moving H replaced by D, are matched by overlap, and left out where that is poor. Modes under 300 cm⁻¹ aren't given, nor the slab's own, nor most that are dark because like groups move out of phase. A band's coupling is the kinetic energy that the held neighbours would have as free masses, as a share of its own. It's stated from 4%, where the band is less sure, and the band is left out from 8%, or from 30% for a ligand's own motion. Some that are given still lie among the slab's own phonons, and would mix with them.", "assignments": "Our code makes the assignments, by each bond's share of the potential energy and the bends' kinetic energies. Shares are rough for bends, and for bonds in a ring or a bridge, so a name with a share under half is unsure too. “On” lists a group's bonded neighbours, and a dash says nothing of a bond's order. A force constant is the Cartesian one between the bond's two atoms, along the bond, and not a valence one.", "intensities": "An intensity is the usual double-harmonic one, per mole of cells, for only the named directions of the field. The normal one is from the slope of the whole cell's dipole, so it includes the slab's screening, and is that for a field in the vacuum. That slope is found from the forces in fields of ±0.1 V/Å. The in-plane one sums both directions, from PBEsol's Born charges by perturbation theory, with no dipole correction. These are rough on so few k-points, and what their sum misses zero by is taken off the slab's own heavy atoms. ", "anharmonicity": "“With anharmonicity” is an estimate for stretches of H, which takes each bond as a Morse oscillator whose exponent is from DFT's forces at ±0.06 Å, with one exponent for all of a carbon's H. It's rough for hydrogen-bonded groups."}, "known_errors": ["Against 31 measured bands of groups on semiconductors, r²SCAN+rVV10's wavenumbers (with anharmonicity for stretches of H, and otherwise harmonic) are a median 0.6% off, or 12 cm⁻¹, with 12 too high. 30 are within 6%, and the worst is 7% off. Of 23 differences of 20 cm⁻¹ or more between like bands, 23 have the right sign, and their median error is 30%. That passed our marks, which were a median of 2.5%, nine in ten within 6%, four signs in five, and differences to 50%.", "Intensities weren't checked on surfaces. In 21 measured bands of 8 small gases, r²SCAN+rVV10's are a median 18% off, and lie between 0.7 and 1.6 times the measured ones, which are themselves unsure by 10 to 20%.", "On 10 structures, letting one more shell of atoms move moved the bands above 1200 cm⁻¹ by a median of under 0.1% (at most 0.9%), and moved or split the lower ones by a median 0.7% (at most 7.4%). The former's intensities of over 10 km/mol changed by a median of under 1% (at most 87%).", "On 10 structures, a cutoff of 800 eV with finer grids (or on a metal a finer k-mesh and semicore shells) moved the bands above 1200 cm⁻¹ by a median 0.4% (at most 0.9%), and moved or split the lower ones by a median 0.2% (at most 2.1%). The former's intensities of over 10 km/mol changed by a median 3% (at most 25%).", "Wavenumbers are unscaled, and are for this one structure at rest, with its periodic images moving in phase. Overtones, Fermi resonances, line widths, temperature, other conformers and sites, and coupling to groups that are held are all left out."], "before_the_step": {"moving_atoms": "SiH", "modes_given": "3 of 6", "bands": [{"assignment": "Si–H stretch of SiH on three C", "at": "Si5", "modes": 1, "harmonic_per_cm": {"r²SCAN+rVV10": 2172, "rev-vdW-DF2": 2103, "PBEsol": 2104}, "with_anharmonicity_per_cm": 2095, "harmonic_with_D_per_cm": 1562, "in_plane_intensity_km_per_mol": {"PBEsol": 0.0}, "bond_Å": {"r²SCAN+rVV10": 1.491, "rev-vdW-DF2": 1.503, "PBEsol": 1.506}, "force_constant_eV_per_Å2": 15.7}, {"assignment": "bend of SiH on three C", "at": "Si5", "coupling_percent": 5, "modes": 2, "harmonic_per_cm": {"r²SCAN+rVV10": 789, "rev-vdW-DF2": 760, "PBEsol": 738}, "harmonic_with_D_per_cm": 593, "normal_intensity_km_per_mol": {"r²SCAN+rVV10": 0.0, "rev-vdW-DF2": 0.0, "PBEsol": 0.0}}], "agreement": "rev-vdW-DF2's wavenumbers lie a mean 3.4% below r²SCAN+rVV10's. PBEsol's wavenumbers lie a mean 4.8% below r²SCAN+rVV10's.", "positions_Å": "Si5 1.78 3.08 13.99; H119 1.78 3.08 15.48"}, "difference_spectrum": {"about": "r²SCAN+rVV10's harmonic spectrum of the moving groups alone, after the step less before, for a field along the normal, with Gaussian lines 20 cm⁻¹ wide at half height. These are its largest peaks above 950 cm⁻¹ that come from the bands given, each as the km/mol of one line of the same height. A band that only shifts makes a loss beside a gain, though one of the two can be too low or too weak to be listed. Gases aren't included. Nor are any groups that were held, whose intensities can change by as much or more, as an adsorbate screens or turns them.", "peaks": [{"per_cm": 2172, "mostly": "Si–H stretch of SiH on three C"}]}, "notes": ["No bands were calculated after the step, where the reacting site has only bare atoms."], "run_times": ["r²SCAN+rVV10 relaxation in VASP, after a rough warm-up in PBEsol (120 atoms): 733 s on 32 vCPUs (AMD EPYC).", "r²SCAN+rVV10 force constants and dipole derivatives by finite differences in VASP, after a rough warm-up in PBEsol (120 atoms): 2,845 s on 32 vCPUs (AMD EPYC).", "r²SCAN+rVV10 forces in two fields along the normal in VASP, after a rough warm-up in PBEsol (120 atoms): 607 s on 32 vCPUs (AMD EPYC).", "rev-vdW-DF2 relaxation in VASP, after a rough warm-up in PBEsol (120 atoms): 818 s on 16 vCPUs (AMD EPYC).", "rev-vdW-DF2 force constants and dipole derivatives by finite differences in VASP, after a rough warm-up in PBEsol (120 atoms): 2,046 s on 16 vCPUs (Intel Xeon).", "rev-vdW-DF2 forces in two fields along the normal in VASP, after a rough warm-up in PBEsol (120 atoms): 639 s on 16 vCPUs (AMD EPYC).", "PBEsol relaxation in VASP, after a rough warm-up in PBEsol (120 atoms): 562 s on 16 vCPUs (AMD EPYC).", "PBEsol force constants and dipole derivatives by finite differences in VASP, after a rough warm-up in PBEsol (120 atoms): 1,497 s on 16 vCPUs (AMD EPYC).", "PBEsol Born charges by perturbation theory in VASP, after a rough warm-up in PBEsol (120 atoms): 3,055 s on 16 vCPUs (AMD EPYC).", "PBEsol forces in two fields along the normal in VASP, after a rough warm-up in PBEsol (120 atoms): 485 s on 16 vCPUs (Intel Xeon)."]}